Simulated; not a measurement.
{"formula": "C14H8N6O2", "space_group": "P2_1/c", "property": "refractive index and optical absorption", "method": {"name": "r²SCAN+rVV10 by independent particles, moved to HSE06's gap, without excitons, local fields, phonons or spin–orbit coupling", "program": "dft", "known_error": "In our tests on three crystals of molecules or rare-gas atoms the refractive index was 6 to 9% too high, partly because their relaxed cells are denser than the measured ones."}, "notes": ["Local fields, which are strong in a molecule or a molecular ion, would lower the index most along its bonds, and can halve the birefringence, though they hardly changed a carbonate's.", "The onsets rest on HSE06's gap, which is too narrow in such crystals, and leave out excitons, which lower a real edge and so take back much of that error, or reverse it. In our two tests, that gap lay 0.3 and 0.4 eV above the measured edge of absorption.", "Coordinates of k are in the reciprocal axes of the conventional cell."], "caution": "The crystal's structure or ground state is in some doubt; see the notes after the results.", "structure": {"cell": {"a": 8.677, "b": 4.911, "c": 13.952, "beta": 99.92}, "sites": [["C", "4e", 0.0557, 0.0936, 0.4826], ["C", "4e", 0.0876, 0.08, 0.3872], ["C", "4e", 0.223, 0.0517, 0.0085], ["C", "4e", 0.2816, 0.6976, 0.671], ["C", "4e", 0.2967, 0.6486, 0.5763], ["C", "4e", 0.3768, 0.5748, 0.2017], ["C", "4e", 0.4455, 0.5022, 0.1246], ["H", "4e", 0.032, 0.5699, 0.8355], ["H", "4e", 0.2126, 0.5775, 0.7127], ["H", "4e", 0.391, 0.4755, 0.2715], ["H", "4e", 0.4726, 0.6544, 0.8871], ["O", "4e", 0.3974, 0.6675, 0.0474], ["N", "4e", 0.1229, 0.2195, 0.0435], ["N", "4e", 0.1831, 0.2431, 0.8565], ["N", "4e", 0.2538, 0.0546, 0.9174]], "relaxed_in": "r²SCAN+rVV10", "starting_structure": "a measured one from the Crystallography Open Database"}, "values": {"refractive_index_at_long_wavelengths": 1.98, "electronic_permittivity": 3.94, "refractive_index_at_589_nm": 2.16, "refractive_index_at_589_nm_by_polarisation": {"at 17° from a": 2.04, "along b": 2.2, "at 27° from c": 2.23}, "birefringence_at_long_wavelengths": 0.167, "birefringence_at_589_nm": 0.188, "abbe_number": null, "onset_of_direct_absorption_at_1_per_μm_eV": 2.61, "onset_above_band_gap_eV": 0.11, "onset_of_direct_absorption_at_10_per_μm_eV": 2.62, "direct_absorption_at_589_nm_per_μm": 0, "efficiency_of_an_ideal_solar_cell_0.5_μm_thick_by_direct_absorption_percent": 10.0}, "ground_state": {"method": "r²SCAN+rVV10", "program": "dft", "energy_above_hull_meV_per_atom": 385, "magnetic_order": "none"}, "notes_on_the_results": {"notes": ["Every transition is moved up by 0.71 eV, which makes the least direct gap 2.61 eV, as in HSE06. The band gap in HSE06 is 2.49 eV, and without phonons nothing is absorbed between the two.", "The transition across r²SCAN+rVV10's least direct gap, at a point near k = (0.34, 0.34, −0.25), is weak: its Kane energy 2|p|²/m is 0.12 eV, as a mean over polarisations. That is summed over the 2 transitions within about 0.03 eV of the lowest. The first transition at that point whose mean Kane energy is 1 eV or more lies 0.91 eV higher. But absorption is strong just above that gap, so the transition across the least direct gap doesn't describe the edge.", "The polarisations' onsets lie close together: their spread, from where one reaches 1 per μm to where all do, is 0.02 eV.", "Up to 10 eV, the mean ε₂, smoothed by 0.1 eV, has 7 peaks, of which the lowest in energy and the most prominent are 2.9 at 3.3 eV, 5.1 at 4.0 eV, 5.6 at 4.8 eV and 2.6 at 7.2 eV.", "The mean index rises by 0.3616 from 656 to 486 nm, for an Abbe number of 3.2, which doesn't count, since the crystal absorbs at or near those wavelengths.", "Sunlight (AM1.5G) offers 6.3 mA/cm² above the band gap of 2.49 eV, of which a film 500 nm thick on a mirror, with no reflection at its front, absorbs 4.9 by direct transitions. With only the radiative loss of a perfect absorber with that gap, a film's efficiency would be 10.0%.", "The remaining notes are on the crystal's structure and ground state.", "Its volume ends 7% smaller than in the measured structure from which it began. The calculation leaves out thermal and zero-point expansion.", "In our tests on crystals of molecules, so narrow a gap in r²SCAN+rVV10 was typically 25 to 40% narrower than HSE06's, which may itself be too narrow."]}, "run_times": {"this_property": ["HSE06 single point with band energies (60 atoms, 18 k-points, bands at 9 k-points): 47 s on 32 vCPUs (Intel Xeon).", "r²SCAN+rVV10 single point with independent-particle optics (60 atoms, 30 k-points, 249 bands, k·p interpolation between the k-points): 20 s on 16 vCPUs (AMD EPYC).", "r²SCAN+rVV10 single point with independent-particle optics (60 atoms, 30 k-points, 1 k-point for the optics, 78 empty bands): 37 s on 16 vCPUs (Intel Xeon).", "Together these used 40 vCPU-minutes."]}}